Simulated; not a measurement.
{"formula": "ZnWO4", "space_group": "P2/c", "property": "point defect", "of": {"defect": "interstitial Zn"}, "method": {"name": "HSE06 supercell at one k-point, with the atoms held where r²SCAN left them after a search in PBEsol, and corrected for its size, with a higher spin's energy counted from its closed shell's by a second code", "program": "VASP 6.6.1, with our DFT code for the band gap and the permittivities, our DFT code for the energy of a higher spin against its closed shell, and pydefect 0.10.1 for the correction", "known_error": "This sort of defect wasn't checked systematically, but donors' levels deeper than 0.1 eV were 0.3 eV from measured ones on average, and anion vacancies' 0.5 eV. None of those checks against measurement had a state whose energy was counted from its closed shell's by a second code, as one is here."}, "notes": ["Charges from +2 to 0 were calculated, in a supercell of 96 atoms whose images lie 11.0 Å apart. There, at one mean-value k-point, away from Γ, VASP relaxed six defect structures with PBEsol, and then, with r²SCAN, the best at each charge that the defect held. A relaxation stops, often at its first step in the second functional, once it is predicted to gain under 4 meV more in the first or 8 meV in the second, and that gain is counted. One that runs out of steps may have up to 50 meV left. The size correction (after Kumagai and Oba) uses a static permittivity of 14 to 22 by axis.", "VASP then ran HSE06 on three of the defect's structures and on the perfect cell, with the atoms held. Those are the states that were stable in r²SCAN or might become so, and the hybrid hasn't tested any other charge. The valence-band top is the perfect cell's highest level, moved by r²SCAN's step from its k-point to the true top, and the gap of 4.4 eV is HSE06's by our DFT code. These values leave out spin–orbit coupling, which hardly changes the ground state's gap.", "In such a compound of W, HSE06's gap may be too wide as well as too narrow, and the levels' depths err with it.", "The remaining notes are on the crystal's structure and ground state.", "In a wide-gap oxide of Ti, V, Nb, Ta, Mo or W, the gap in r²SCAN is typically 0 to 15% below the measured edge of absorption, by our tests."], "caution": "Some of these results are doubtful; see the notes after them.", "structure": {"cell": {"a": 4.675, "b": 5.725, "c": 4.912, "beta": 90.56}, "sites": [["Zn", "2e", 0, 0.1795, 0.25], ["W", "2f", 0.5, 0.683, 0.25], ["O", "4g", 0.2438, 0.124, 0.5969], ["O", "4g", 0.2832, 0.394, 0.0635]], "relaxed_in": "r²SCAN", "starting_structure": "a measured one from the Crystallography Open Database"}, "values": {"host_band_gap_eV": 4.39, "stable_charges": [2, 1, 0], "further_charges_may_be_stable": true, "transition_levels": [{"charges": "+2/+1", "above_valence_band_eV": 3.64, "below_conduction_band_eV": 0.74}, {"charges": "+1/0", "above_valence_band_eV": 3.94, "below_conduction_band_eV": 0.45}]}, "ground_state": {"method": "r²SCAN", "program": "our DFT code", "energy_above_hull_meV_per_atom": 0, "magnetic_order": "none"}, "notes_on_the_results": {"notes": ["As the Fermi level rises through the gap, the defect's charge goes from +2 to +1, then 0. (+2/+1) lies 3.64 eV above the valence-band top and 0.74 eV below the conduction-band bottom. (+1/0) lies 3.94 eV above the valence-band top and 0.45 eV below the conduction-band bottom. No negative state was found to be stable in the gap.", "At a charge of +2, it has 6 O at 2.03 to 2.07 Å. At a charge of +1, with one unpaired electron and 65% of the atoms' spin on two W, it has 6 O at 2.02 to 2.07 Å. At a charge of 0, with two unpaired electrons and 64% of the atoms' spin on two W, it has 6 O at 2.02 to 2.08 Å.", "Where a closed shell's last filled and first empty orbitals lay close in energy and were at least partly localised, our DFT code relaxed it in r²SCAN both without spin and as a triplet. For the charge of 0, where they lay 0.13 eV apart, the triplet lies 0.28 eV higher than the closed shell once the spread carriers have moved with the band edges (0.13 eV lower before). So the spin at 0 is unsure in r²SCAN. Our DFT code then ran HSE06 on both spins, each held at its own structure in r²SCAN. The higher spin's energy is VASP's for the closed shell plus our DFT code's difference, and its atoms' spins are our DFT code's, by Hirshfeld's partition. In HSE06 the triplet at 0 is 0.41 eV lower than the closed shell, and takes its place. No state with opposed spins and no net moment was sought.", "At a charge of 0, HSE06 leaves a force of 1.5 eV/Å, net of any in the perfect cell, on an atom, so that state might gain up to some tenths of an eV by relaxing.", "No run was made at a negative charge, since the search stops where PBEsol shows no level of the defect's own for more electrons, so such a state isn't ruled out.", "Each charge's spin was chosen in PBEsol, unless a triplet was run as above, and at a k-point that splits degenerate levels, so a higher one may be the true one. Only its likeliest places were calculated, so a lower one may have been missed. Only the nearest neighbours are listed, so longer bonds may be left out.", "The remaining notes are on the crystal's structure and ground state.", "Learned potentials relaxed some other structures of this formula and put them higher, and DFT didn't calculate them, so one may still be lower."]}, "run_times": {"this_property": ["Our DFT code, r²SCAN single point (12 atoms, 72 k-points): 9 s on 4 vCPUs (Intel Xeon Platinum 8259CL).", "Our DFT code, HSE06 single point with band energies (12 atoms, 48 k-points, bands at 5 k-points): 36 s on 16 vCPUs (AMD EPYC).", "Our DFT code, r²SCAN single point with band energies (12 atoms, 160 k-points, bands at 4 k-points): 10 s on 4 vCPUs (Intel Xeon 6975P-C).", "Our DFT code, r²SCAN DFPT Γ-point phonons, permittivity and Born charges with their ground state (12 atoms, 72 k-points, further k-points of its own for the field's response): 55 s on 4 vCPUs (Intel Xeon 6975P-C).", "pydefect, finite-size charge corrections, 8 runs: 2 to 3 s each on 4 vCPUs, summing to 20 s.", "Our DFT code, r²SCAN relaxation of a supercell's atoms, to compare its spins, 2 runs (97 atoms, 1 k-point): 47 s (2 steps) and 2.5 min (spin-polarised, 3 steps) on 4 vCPUs.", "Our DFT code, HSE06 single point of a supercell, to compare its spins, 2 runs (97 atoms, 1 k-point): 12 min and 75 min (spin-polarised) on 4 vCPUs (Intel Xeon).", "Its runs, timed or not, include those on the perfect crystal, and the semilocal search for the defect's structures."]}}